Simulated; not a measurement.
{"formula": "NaPbLaCl6", "space_group": "P-31c", "property": "relaxed structure and formation energy", "method": {"name": "r²SCAN+rVV10", "program": "dft"}, "notes": ["A learned potential took the relaxation's first steps, and DFT finished it. No distortion of lower symmetry was looked for, except any that an order of spins or orbitals brings, so the crystal may be unstable against one.", "The values with spin–orbit coupling rest on a further run, with no atom moved. All the others leave it out. In our tests on four compounds of Pb, formation energies lay 0.12 eV per atom below measured enthalpies on average without the coupling, and 0.03 below with it.", "The hull is built from a list of measured and predicted phases of these elements, in the same method. Most of those were relaxed by a learned potential and then loosely by DFT, which in a few left the potential's cell as it was.", "Without spin–orbit coupling, which lowers free atoms of Tl, Pb, Bi and Po, the cohesive energy is too high.", "The formation energy is relative to bcc Na, fcc Pb, double hcp La and Cl₂ molecules.", "Without spin–orbit coupling, the gap in r²SCAN+rVV10 of a halide of Tl or Pb is typically about 10% too narrow.", "With spin–orbit coupling a gap in r²SCAN+rVV10 is usually too narrow, so it needn't be nearer the real one than the gap without."], "values": {"formation_energy_eV_per_atom": -2.154, "energy_above_hull_meV_per_atom": 94, "cohesive_energy_eV_per_atom": 3.97, "band_gap_eV": 4.32, "gap_is_direct": true, "least_direct_gap_eV": 4.32, "density_g_per_cm3": 3.61, "volume_Å3_per_atom": 29.71, "magnetic_order": "none", "formation_energy_with_spin_orbit_eV_per_atom": -2.118, "band_gap_with_spin_orbit_eV": 3.62, "least_direct_gap_with_spin_orbit_eV": 3.71, "dimensions_of_bonding": 3, "is_polar": false, "nearest_neighbours_Å": {"Na–Cl": 2.76, "La–Cl": 2.79, "Pb–Cl": 2.89}, "neighbours": {"Na": "6 Cl at 2.76 Å [NaCl₆ octahedron, angles 86 to 92°]", "Pb": "6 Cl at 2.89 Å [PbCl₆ octahedron, angles 86 to 94°]", "La": "6 Cl at 2.79 Å [LaCl₆ octahedron, angles 85 to 93°]", "Cl": "1 Na at 2.76 Å, 1 La at 2.79 Å and 1 Pb at 2.89 Å"}, "lowest_mixture_of_other_formulas": [{"formula": "LaCl3", "space_group": "P6_3/m", "share_of_atoms": 0.444, "formation_energy_eV_per_atom": -2.871, "structure_is_from": "the Materials Project"}, {"formula": "PbCl2", "space_group": "Pnma", "share_of_atoms": 0.333, "formation_energy_eV_per_atom": -1.464, "structure_is_from": "the Materials Project"}, {"formula": "NaCl", "space_group": "Fm-3m", "share_of_atoms": 0.222, "formation_energy_eV_per_atom": -2.147, "structure_is_from": "the Materials Project"}], "energy_above_that_mixture_meV_per_atom": 87}, "structure": {"cell": {"a": 7.078, "c": 12.326}, "sites": [["Na", "2c", "1/3", "2/3", 0.25], ["Pb", "2b", 0, 0, 0], ["La", "2d", "2/3", "1/3", 0.25], ["Cl", "12i", -0.0034, 0.3427, 0.6263]], "relaxed_in": "r²SCAN+rVV10", "before_relaxation": {"source": "a calculated one from the Alexandria database", "space_group": "P-31c", "cell": {"a": 7.184, "c": 12.619}, "sites": [["Na", "2c", "1/3", "2/3", 0.25], ["Pb", "2b", 0, 0, 0], ["La", "2d", "2/3", "1/3", 0.25], ["Cl", "12i", 0.0046, 0.3435, 0.6283]]}}, "notes_on_the_results": {"notes": ["Through its 6 Cl, Na shares edges with 3 La, and corners with 6 Pb. Through its 6 Cl, Pb shares corners with 6 Na and 6 La. Through its 6 Cl, La shares edges with 3 Na, and corners with 6 Pb.", "The crystal lies 94 meV per atom above another structure of this formula, one from our own calculations in space group P3. That structure has a formation energy of −2.248 eV per atom and 24.3 Å³ per atom, and is listed with 9 atoms in its primitive cell. On its own mesh of k-points, that structure's gap is 4.1 eV in r²SCAN+rVV10.", "No moments survive from a start with parallel spins.", "The band gap is direct, at Γ."], "on_the_method": {"known_error": "On compounds with a large volume per atom in our tests, it missed measured formation enthalpies by 0.06 eV per atom and volumes by 1.7% on average. Its competing phases and elements may have used any of our builds. Put on one zero, their energies agreed within 0.13 meV per atom in nine of ten, but about one magnetic run in fifty ended in another state."}}, "run_times": {"relaxation_and_ground_state": ["The learned potential PET-MAD, first guess at the structure, which DFT may not use (18 atoms): 16 s on 4 vCPUs (AMD EPYC).", "r²SCAN+rVV10 single point, 3 runs (18 atoms): from 15 s (18 k-points) to 32 s (32 k-points, spin-polarised) on 4 vCPUs (Intel Xeon), summing to 72 s.", "r²SCAN+rVV10 relaxation (18 atoms, 32 k-points, 5 steps): 10 s on 16 vCPUs (Intel Xeon).", "r²SCAN+rVV10 single point with band energies (18 atoms, 32 k-points, bands at 24 k-points): 11 s on 16 vCPUs (Intel Xeon).", "r²SCAN+rVV10 single point with band energies (18 atoms, 32 k-points, bands at 9 k-points): 23 s on 4 vCPUs (Intel Xeon).", "r²SCAN+rVV10+SOC single point with band energies, 2 runs (18 atoms, 18 k-points): 18 s (with a search for the band edges over many further k-points) and 28 s (bands at 7 k-points) on 16 vCPUs (Intel Xeon).", "Together these used 25 vCPU-minutes."]}}